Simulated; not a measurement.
{"material": "amorphous SiO₂/largely crystalline HfO₂ with an oxide layer of 50% Hg and 50% Mo", "family": "dipole layers between amorphous silica and largely crystalline hafnia", "design": {"dopant": "Mo", "codopant": "Hg", "share": 50}, "added_cations_1e14_per_cm2": {"Hg": 3.63, "Mo": 3.63}, "method": "Learned potentials made this structure. NEP89 quenched the two films, and PET-MAD relaxed them, and then, with every mass set to 25 u, melted the middle of the stack at 5000 K, held it at 3200 K for 4.5 ps, cooled it to 1400 K in 9 ps and then to 100 K, and relaxed it. r²SCAN at 500 eV (PAW, Γ point, dipole correction) then relaxed it for up to 12 steps, towards 0.12 eV/Å. Atoms tagged 0 stayed where the potentials put them, and those tagged 2 moved as one body. The undoped stacks' and crystalline oxides' values were calculated beforehand in the DFT code, with the same PAW files. A threshold shift is the vacuum step of a blank, which is the same stack with a layer of HfO₂, less this stack's.", "check_against_measurements": "This method missed its check: for six elements, differences between mean shifts were 0.32 V off, where 0.25 was allowed and predicting no change gives 0.44. That supports a large change's direction, and not its size. The other quantities are unchecked. No measured shift was compared for Hg. No measured shift was compared for Mo.", "limits": "There is no silicon channel, gate metal or fixed charge, and the layer was put at the interface by hand. The potentials have no explicit long-range electrostatics. PET-MAD's energies favour large dipoles more than r²SCAN's do, so it probably exaggerates differences between layers. The slab's free faces can set its gap. The melt's height is fixed by an assumed volume for each oxide, which the added thickness mostly repeats.", "note": "This is one small glass. Its step scatters from glass to glass by 0.6 to 1.2 V, depending on the layer, so only the mean of many is a prediction. A state's shares are as the DFT code divides it among the atoms, and another division would give other shares.", "zero_of_the_shifts": "The blank only adds HfO₂ to HfO₂, which should shift nothing, yet its vacuum step lies 0.26 ± 0.05 V from that of the stack with no layer, for an unknown cause. So the zero of these shifts is unsure by about that much, and those from the blank were mostly more negative than the measured ones.", "threshold_shift_of_all_cells_V": {"mean": -0.669, "standard_error": 0.073, "cells": 98, "mean_from_the_stack_with_no_layer": -0.416}, "left_out_of_the_mean_because": "the gap was under 0.2 eV", "r2SCAN": {"vacuum_step_hafnia_less_silica_eV": -0.78, "slab_gap_eV": 0.041, "highest_filled_state_shares": {"O": 0.86, "Si": 0.01, "Hf": 0.01, "Hg": 0.11, "Mo": 0.01}, "lowest_empty_state_shares": {"O": 0.96, "Si": 0.0, "Hf": 0.03, "Hg": 0.0, "Mo": 0.0}, "threshold_shift_V": 0.032, "largest_force_left_eV_per_angstrom": 0.474, "dopants": {"Hg": {"effective_coordination_number": 2.15, "oxygen_bond_angstrom": 2.218, "share_of_its_oxygens_on_Si": 0.5, "share_of_its_oxygens_on_Hf": 0.38}, "Mo": {"effective_coordination_number": 4.1, "oxygen_bond_angstrom": 1.806, "share_of_its_oxygens_on_Si": 0.11, "share_of_its_oxygens_on_Hf": 0.5}}, "Si_O_Si_bridges": 46, "oxygens_on_one_Si": 4, "O_O_bonds": 0}, "structure_from_the_learned_potentials": {"cell_angstrom": [10.5, 10.5, 30.0], "elements": "O Si Si O Si Si O O O O O O O O Si Si O Si O O Si O Si O O O O O O O O O Si Si Si Si O Si O O O O O O O O O Si Si Si O O Si O Si Si Si O O Si O Si O O O O O O O O Si O O O O Hf O Hf Hf O O Hf O O Hf O O O O O O O O O Hf O O O O Hf Hf O Hf Hf Hf O O Hf O Hf O O Hf Hf Hf O Hf O Hf Hf O Hf O O O O O O O O O O O O Hf O O Hf O O Hf Hf O O O O O O O O O O Hg O O Mo Hg Mo Mo O O O O O Mo O Hg Hg", "tags": "001111010100100111101010100001111000001110011111100001000101111000001001212112212111211222221112121212211222212222211212111111122121111222211212111111111111111111111111", "positions_angstrom": [[3.792, 8.636, 7.738], [7.759, 6.128, 6.004], [9.831, 0.997, 9.47], [5.258, 9.708, 12.271], [10.435, 8.712, 8.934], [1.625, 10.013, 10.857], [2.529, 9.743, 5.808], [3.964, 5.283, 9.899], [0.84, 8.974, 7.612], [9.639, 7.333, 9.06], [9.82, 1.981, 8.14], [0.315, 0.647, 6.12], [0.991, 8.682, 10.154], [5.934, 2.507, 5.714], [5.158, 8.145, 8.479], [5.827, 0.681, 11.907], [0.631, 6.801, 17.623], [3.189, 1.162, 9.178], [4.626, 1.744, 12.217], [5.305, 6.587, 8.096], [0.891, 2.192, 13.678], [7.894, 6.068, 7.616], [4.667, 5.439, 11.35], [7.062, 10.428, 5.668], [6.524, 3.128, 9.712], [6.581, 5.103, 5.556], [7.075, 1.338, 7.866], [5.059, 8.904, 5.431], [7.426, 7.683, 5.595], [5.414, 8.298, 10.074], [4.468, 6.927, 12.004], [6.179, 0.644, 10.327], [7.368, 4.21, 10.606], [0.003, 4.905, 6.143], [1.467, 10.311, 6.893], [2.9, 5.617, 5.937], [6.392, 8.9, 7.736], [5.436, 4.038, 6.022], [3.918, 4.235, 12.149], [6.913, 7.804, 12.516], [7.999, 3.535, 11.936], [0.161, 3.307, 5.99], [8.515, 2.015, 5.817], [6.263, 5.269, 11.132], [1.658, 9.629, 12.396], [0.714, 0.792, 10.329], [3.103, 2.494, 10.148], [8.532, 2.012, 12.123], [6.098, 1.674, 9.094], [7.073, 1.446, 6.248], [10.377, 5.223, 7.742], [4.625, 1.343, 8.446], [3.629, 8.592, 6.102], [8.585, 4.955, 9.808], [6.535, 8.962, 6.097], [9.963, 1.967, 6.52], [4.356, 5.309, 8.361], [1.987, 2.489, 12.492], [9.2, 5.596, 5.422], [3.401, 2.721, 11.751], [3.082, 10.393, 10.204], [5.546, 8.188, 11.716], [9.416, 9.981, 9.024], [1.372, 5.433, 5.469], [4.016, 4.548, 5.35], [2.956, 5.472, 7.563], [5.168, 4.098, 7.637], [2.117, 0.875, 7.967], [9.878, 2.019, 13.035], [3.246, 7.139, 5.53], [9.157, 5.873, 8.595], [8.827, 1.57, 10.581], [4.271, 7.548, 24.65], [4.229, 6.308, 20.579], [0.774, 10.363, 24.605], [4.522, 7.886, 19.409], [2.781, 9.022, 19.049], [0.773, 3.743, 23.115], [4.274, 8.994, 23.128], [9.929, 1.648, 19.456], [6.025, 5.158, 22.633], [2.433, 5.22, 20.563], [8.628, 5.034, 18.766], [3.515, 8.989, 14.257], [4.272, 3.742, 23.117], [7.791, 1.275, 20.904], [8.269, 10.37, 18.565], [6.025, 10.408, 22.643], [0.772, 5.108, 24.59], [7.77, 10.362, 24.604], [7.775, 5.109, 24.59], [2.523, 5.157, 22.634], [6.54, 6.928, 19.591], [1.429, 6.817, 20.303], [6.184, 0.244, 20.512], [7.77, 2.304, 24.646], [0.279, 9.883, 17.85], [7.77, 7.549, 24.648], [9.667, 5.041, 15.83], [6.022, 6.404, 24.22], [7.654, 8.353, 18.573], [4.271, 2.302, 24.648], [0.773, 8.996, 23.13], [4.061, 2.617, 19.349], [9.592, 3.562, 19.879], [2.523, 2.628, 22.832], [9.523, 7.882, 22.838], [7.773, 8.996, 23.129], [9.521, 10.408, 22.648], [6.106, 5.157, 20.456], [6.022, 7.881, 22.837], [2.522, 10.409, 22.646], [9.522, 6.403, 24.22], [9.521, 1.161, 24.229], [2.522, 6.404, 24.22], [4.322, 9.183, 21.062], [9.257, 10.437, 20.468], [0.773, 2.305, 24.644], [2.706, 10.49, 20.497], [6.022, 1.157, 24.227], [0.792, 9.668, 20.834], [1.798, 3.376, 17.035], [3.763, 2.768, 17.237], [6.196, 1.446, 15.972], [0.768, 3.949, 20.962], [8.999, 0.265, 15.914], [0.472, 1.854, 16.878], [9.522, 2.629, 22.834], [4.277, 10.36, 24.602], [3.006, 10.402, 16.567], [4.274, 5.108, 24.59], [2.883, 4.44, 18.743], [5.797, 1.628, 18.704], [6.009, 4.17, 16.309], [0.86, 8.223, 19.057], [9.523, 5.157, 22.632], [6.021, 2.629, 22.834], [7.771, 3.744, 23.115], [2.523, 7.883, 22.838], [4.258, 3.871, 21.007], [4.333, 4.998, 17.211], [2.522, 1.159, 24.228], [7.605, 9.228, 20.982], [0.773, 7.549, 24.649], [7.253, 1.101, 12.64], [1.076, 3.331, 14.81], [1.02, 8.653, 15.363], [1.35, 0.83, 14.39], [2.692, 4.934, 16.088], [0.306, 4.154, 18.219], [7.764, 4.042, 20.952], [4.399, 1.189, 20.793], [4.982, 9.818, 16.617], [8.192, 2.507, 17.485], [9.428, 8.333, 19.538], [2.224, 9.822, 15.043], [1.437, 5.347, 14.106], [6.457, 2.607, 17.19], [9.681, 0.715, 17.398], [5.841, 9.379, 18.925], [5.573, 4.183, 18.781], [8.483, 7.104, 17.2], [6.754, 8.786, 16.447], [2.359, 1.569, 19.343], [9.671, 5.73, 17.393], [4.392, 6.898, 17.663], [6.928, 8.295, 14.497], [1.555, 7.547, 12.85]]}, "structure_after_r2SCAN": {"cell_angstrom": [10.5, 10.5, 30.0], "elements": "O Si Si O Si Si O O O O O O O O Si Si O Si O O Si O Si O O O O O O O O O Si Si Si Si O Si O O O O O O O O O Si Si Si O O Si O Si Si Si O O Si O Si O O O O O O O O Si O O O O Hf O Hf Hf O O Hf O O Hf O O O O O O O O O Hf O O O O Hf Hf O Hf Hf Hf O O Hf O Hf O O Hf Hf Hf O Hf O Hf Hf O Hf O O O O O O O O O O O O Hf O O Hf O O Hf Hf O O O O O O O O O O Hg O O Mo Hg Mo Mo O O O O O Mo O Hg Hg", "tags": "001111010100100111101010100001111000001110011111100001000101111000001001212112212111211222221112121212211222212222211212111111122121111222211212111111111111111111111111", "positions_angstrom": [[3.792, 8.636, 7.738], [7.759, 6.128, 6.004], [9.758, 0.995, 9.442], [5.178, 9.671, 12.305], [10.409, 8.726, 8.911], [1.583, 10.119, 10.864], [2.529, 9.743, 5.808], [3.951, 5.298, 9.898], [0.84, 8.974, 7.612], [9.664, 7.323, 9.088], [9.82, 1.981, 8.14], [0.315, 0.647, 6.12], [0.936, 8.723, 10.198], [5.934, 2.507, 5.714], [5.158, 8.145, 8.479], [5.759, 0.647, 11.899], [0.003, 7.2, 17.146], [3.185, 1.184, 9.168], [4.575, 1.719, 12.179], [5.305, 6.587, 8.096], [0.802, 2.108, 13.607], [7.894, 6.068, 7.616], [4.663, 5.419, 11.35], [7.062, 10.428, 5.668], [6.503, 3.105, 9.708], [6.581, 5.103, 5.556], [7.075, 1.338, 7.866], [5.059, 8.904, 5.431], [7.426, 7.683, 5.595], [5.335, 8.338, 10.055], [4.524, 6.904, 12.011], [6.128, 0.593, 10.321], [7.354, 4.192, 10.585], [0.003, 4.905, 6.143], [1.467, 10.311, 6.893], [2.9, 5.617, 5.937], [6.392, 8.9, 7.736], [5.436, 4.038, 6.022], [3.895, 4.221, 12.141], [7.012, 7.88, 12.276], [7.963, 3.503, 11.911], [0.161, 3.307, 5.99], [8.515, 2.015, 5.817], [6.254, 5.252, 11.099], [1.538, 9.793, 12.387], [0.652, 0.825, 10.268], [3.073, 2.512, 10.129], [8.451, 1.966, 12.074], [6.096, 1.646, 9.101], [7.073, 1.446, 6.248], [10.377, 5.223, 7.742], [4.625, 1.343, 8.446], [3.629, 8.592, 6.102], [8.585, 4.943, 9.801], [6.535, 8.962, 6.097], [9.963, 1.967, 6.52], [4.356, 5.309, 8.361], [1.952, 2.426, 12.467], [9.2, 5.596, 5.422], [3.359, 2.714, 11.744], [3.041, 10.418, 10.204], [5.535, 8.181, 11.663], [9.377, 9.969, 8.981], [1.372, 5.433, 5.469], [4.016, 4.548, 5.35], [2.956, 5.472, 7.563], [5.168, 4.098, 7.637], [2.117, 0.875, 7.967], [9.819, 1.952, 12.907], [3.246, 7.139, 5.53], [9.157, 5.873, 8.595], [8.711, 1.517, 10.523], [3.631, 7.986, 24.202], [3.603, 6.731, 20.163], [0.134, 10.8, 24.158], [3.815, 8.264, 18.952], [2.107, 9.435, 18.652], [0.133, 4.18, 22.668], [3.634, 9.432, 22.68], [9.086, 2.141, 19.172], [5.385, 5.595, 22.186], [1.812, 5.619, 20.118], [8.0, 5.334, 18.255], [2.628, 8.055, 13.95], [3.632, 4.179, 22.67], [7.114, 1.455, 20.526], [7.532, 10.706, 18.116], [5.385, 10.845, 22.196], [0.132, 5.546, 24.142], [7.131, 10.8, 24.157], [7.135, 5.547, 24.143], [1.883, 5.594, 22.187], [5.928, 7.324, 19.177], [0.83, 7.224, 19.799], [5.372, 0.549, 19.958], [7.13, 2.742, 24.198], [-0.472, 10.44, 17.724], [7.13, 7.987, 24.201], [9.214, 5.297, 15.371], [5.382, 6.842, 23.772], [7.004, 8.643, 18.056], [3.631, 2.74, 24.201], [0.133, 9.434, 22.683], [3.5, 3.037, 18.952], [8.954, 4.075, 19.533], [1.884, 3.065, 22.385], [8.883, 8.319, 22.391], [7.133, 9.433, 22.681], [8.882, 10.846, 22.201], [5.436, 5.566, 20.021], [5.382, 8.319, 22.39], [1.882, 10.846, 22.198], [8.882, 6.84, 23.773], [8.881, 1.598, 23.782], [1.882, 6.842, 23.772], [3.711, 9.652, 20.571], [8.709, 10.766, 19.921], [0.133, 2.742, 24.197], [2.01, 10.932, 20.022], [5.382, 1.594, 23.779], [0.152, 10.052, 20.41], [1.184, 3.505, 16.798], [3.31, 3.078, 16.822], [5.167, 1.533, 15.361], [0.18, 4.38, 20.54], [8.492, 0.295, 15.399], [-0.459, 2.297, 16.524], [8.882, 3.067, 22.387], [3.637, 10.798, 24.154], [2.231, 9.66, 15.998], [3.634, 5.546, 24.143], [2.299, 4.748, 18.337], [5.148, 1.934, 18.289], [5.269, 4.354, 15.736], [0.205, 8.613, 18.562], [8.884, 5.594, 22.185], [5.381, 3.066, 22.386], [7.131, 4.181, 22.668], [1.883, 8.32, 22.39], [3.648, 4.299, 20.579], [3.71, 5.32, 16.766], [1.883, 1.597, 23.78], [6.982, 9.732, 20.549], [0.133, 7.986, 24.202], [7.181, 1.068, 12.621], [0.876, 3.336, 14.661], [-0.029, 8.55, 14.512], [1.144, 0.776, 14.385], [1.946, 5.215, 15.86], [-0.259, 4.558, 17.841], [7.101, 4.392, 20.512], [3.69, 1.611, 20.375], [4.235, 9.521, 15.92], [7.282, 2.517, 16.722], [8.752, 8.671, 19.103], [1.487, 9.322, 14.333], [1.026, 5.464, 13.878], [5.513, 2.716, 16.519], [8.822, 1.05, 16.872], [5.17, 9.676, 18.426], [4.929, 4.605, 18.347], [7.876, 7.362, 16.72], [6.22, 9.104, 16.025], [1.713, 2.025, 18.746], [9.123, 6.022, 16.916], [3.797, 7.23, 17.229], [6.914, 8.453, 14.234], [0.892, 7.071, 11.866]]}, "run_times": ["melt and quench of 2 cells with the learned potential PET-MAD, 64 runs (168 atoms): 3,523 to 6,731 s each on 4 vCPUs (AMD EPYC, Intel Xeon).", "r²SCAN relaxation, 121 runs (168 atoms): 166 to 1,417 s each on 16 vCPUs (AMD EPYC, Intel Xeon).", "HSE06 single point, 3 runs (168 atoms): 482 to 1,076 s each on 16 vCPUs (AMD EPYC, Intel Xeon)."]}